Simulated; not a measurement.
{"formula": "GeSe2", "space_group": "Ibam", "property": "Seebeck coefficient against doping and temperature", "of": {"carriers": "electrons"}, "method": {"name": "Boltzmann equation at a constant relaxation time, on r²SCAN's bands with spin–orbit coupling and without rVV10", "program": "The DFT code and BoltzTraP2 26.3.1"}, "notes": ["BoltzTraP2 interpolated the bands from 205 k-points that symmetry leaves distinct, and misses further points near the edges by about 1 meV.", "Each mass is that of one parabolic band with as many electrons and the same conductivity or Seebeck coefficient. Those are of the electrons alone, and count the undoped crystal's own among them.", "The values without an axis are for grains of all orientations side by side.", "While one sign of carrier conducts, the coefficient depends on how the relaxation time changes with energy, and not on its length. The second set of values has scattering in proportion to the density of states, which in doped crystals missed measurements by more, nearly always falling short, and sometimes had the wrong sign.", "Doping only moves the Fermi level in the static crystal's bands, which is crude at 10²¹ per cm³. Phonon drag and polarons are left out, and whether the crystal can be so doped or so heated isn't calculated.", "The remaining notes are on the crystal's structure and ground state.", "The gap in r²SCAN+rVV10 is typically 20 to 30% too narrow, by our tests."], "caution": "Some of these results are doubtful; see the notes after them.", "values": {"net_doping_per_cm3": [1e+18, 1e+19, 1e+20, 1e+21], "seebeck_coefficient_microvolt_per_K": {"300 K": [-400, -210, -67, null], "600 K": [-492, -296, -124, null], "900 K": [-542, -352, -170, null]}, "seebeck_coefficient_with_scattering_by_density_of_states_microvolt_per_K": {"300 K": [-350, -165, -40, null], "600 K": [-439, -245, -80, null], "900 K": [-488, -293, -113, null]}, "seebeck_coefficient_by_axis_microvolt_per_K": {"a": {"300 K": [-402, -212, -69, null], "600 K": [-494, -299, -126, null], "900 K": [-542, -353, -170, null]}, "b": {"300 K": [-399, -209, -66, null], "600 K": [-490, -294, -122, null], "900 K": [-541, -349, -167, null]}, "c": {"300 K": [-401, -210, -67, null], "600 K": [-492, -296, -124, null], "900 K": [-544, -354, -174, null]}}, "conductivity_over_relaxation_time_1e18_per_ohm_m_s": {"300 K": [0.057, 0.56, 5.2, null], "600 K": [0.054, 0.53, 5.0, null], "900 K": [0.051, 0.5, 4.7, null]}, "conductivity_over_relaxation_time_by_axis_1e18_per_ohm_m_s": {"a": {"300 K": [0.05, 0.49, 4.7, null], "600 K": [0.048, 0.48, 4.5, null], "900 K": [0.046, 0.45, 4.3, null]}, "b": {"300 K": [0.067, 0.66, 6.0, null], "600 K": [0.063, 0.62, 5.7, null], "900 K": [0.059, 0.58, 5.4, null]}, "c": {"300 K": [0.053, 0.53, 4.9, null], "600 K": [0.05, 0.5, 4.7, null], "900 K": [0.048, 0.47, 4.5, null]}}, "undoped_seebeck_coefficient_microvolt_per_K": {"600 K": -491, "900 K": -377}, "undoped_seebeck_coefficient_with_scattering_by_density_of_states_microvolt_per_K": {"600 K": -917, "900 K": -642}, "undoped_seebeck_coefficient_by_axis_microvolt_per_K": {"a": {"600 K": -381, "900 K": -292}, "b": {"600 K": -578, "900 K": -469}, "c": {"600 K": -499, "900 K": -359}}, "undoped_conductivity_over_relaxation_time_1e18_per_ohm_m_s": {"600 K": 8.2e-05, "900 K": 0.0067}, "undoped_conductivity_over_relaxation_time_by_axis_1e18_per_ohm_m_s": {"a": {"600 K": 7.8e-05, "900 K": 0.0064}, "b": {"600 K": 9.2e-05, "900 K": 0.0072}, "c": {"600 K": 7.7e-05, "900 K": 0.0064}}, "undoped_carriers_of_each_sign_per_cm3": {"600 K": 1200000000000000.0, "900 K": 1e+17}, "fermi_level_above_the_conduction_band_bottom_eV": {"300 K": [-0.05, 0.01, 0.15, null], "600 K": [-0.17, -0.04, 0.13, null], "900 K": [-0.3, -0.12, 0.1, null]}, "conductivity_mass_in_electron_masses": {"300 K": [0.5, 0.5, 0.54, null], "600 K": [0.53, 0.53, 0.56, null], "900 K": [0.56, 0.56, 0.6, null]}, "seebeck_mass_in_electron_masses": {"300 K": [0.49, 0.49, 0.5, null], "600 K": [0.49, 0.49, 0.51, null], "900 K": [0.51, 0.51, 0.53, null]}, "highest_power_factor_over_relaxation_time_1e10_W_per_m_K2_s": {"300 K": 2.9, "600 K": 7.7, "900 K": 20}, "doping_at_that_power_factor_per_cm3": {"300 K": 3e+19, "600 K": 8e+19, "900 K": 9e+20}, "seebeck_coefficient_at_that_power_factor_microvolt_per_K": {"300 K": -136, "600 K": -138, "900 K": -79}, "with_a_coefficient_of_at_least_100_microvolt_per_K": {"highest_power_factor_over_relaxation_time_1e10_W_per_m_K2_s": {"900 K": 15}, "doping_at_that_power_factor_per_cm3": {"900 K": 3e+20}, "seebeck_coefficient_at_that_power_factor_microvolt_per_K": {"900 K": -101}}, "gap_of_these_bands_eV": 1.14}, "structure": {"cell": {"a": 6.254, "b": 9.082, "c": 6.135}, "sites": [["Ge", "4a", 0, 0, 0.25], ["Se", "8j", 0.2165, 0.1319, 0]], "relaxed_in": "r²SCAN+rVV10", "starting_structure": "a calculated one from the Alexandria database"}, "ground_state": {"method": "r²SCAN+rVV10", "program": "dft", "energy_above_hull_meV_per_atom": 40, "magnetic_order": "none"}, "notes_on_the_results": {"notes": ["The bands have a gap of 1.14 eV, against a gap of 1.18 eV without spin–orbit coupling.", "Within 0.3 eV of their bottom, the conduction bands have minima at the zone-boundary point k = (0, 1, 0) (one valley). Here k is in the reciprocal axes of the conventional cell. Valleys with a barrier of under 15 meV between them count as one.", "The undoped values hang on the gap, and the coefficient above all on the assumption that electrons and holes have the same relaxation time. At 600 K they hold only for a perfect crystal, since a real one's defects can outnumber so few carriers. At 600 K the coefficient can be tens of μV/K off, since the sums count no state over 18 kT from the Fermi level. At 300 K the gap is too wide for the sums to give them.", "A null Seebeck coefficient at one doping is where the Fermi level would lie over 0.5 eV beyond the gap, which wasn't calculated.", "The highest power factor is sought among the dopings of 10¹⁷ to 10²¹ per cm³ that give the coefficient the carriers' own sign, and leave the Fermi level within 0.5 eV of the gap. At 900 K it is still rising at one of those limits. At 900 K its coefficient is under 100 μV/K in size, so the carriers' own conduction of heat would leave a poor thermoelectric.", "The remaining notes are on the crystal's structure and ground state.", "The crystal lies 40 meV per atom above another structure of this formula, one from the Materials Project in space group I-42d, whose strongest bonds, judged by their lengths, form a three-dimensional network."], "on_the_method": {"known_error": "In our only tests with gaps over 1 eV in r²SCAN, on three oxides and TiCoSb, whose gaps reach 2.2 eV, it fell short of all 14 measured coefficients, typically by a third."}}, "run_times": {"this_property": ["r²SCAN single point, 2 runs (6 atoms): 3 s (48 k-points) and 7 s (6×6×6 k-mesh) on 4 vCPUs (AMD EPYC).", "r²SCAN single point with band energies, 2 runs (6 atoms, 48 k-points): 5 s (bands at 15 k-points) and 8 s (bands at 77 k-points) on 4 vCPUs (AMD EPYC).", "r²SCAN+SOC single point with band energies, 3 runs (6 atoms, 48 k-points): from 12 s (bands at 46 k-points) to 24 s (bands at 142 k-points) on 16 vCPUs (AMD EPYC), summing to 50 s.", "BoltzTraP2, band interpolation and Boltzmann transport (6 atoms, 6 bands, 205 irreducible k-points): 3 s on 4 vCPUs (AMD EPYC).", "BoltzTraP2, band interpolation and search for valleys (6 atoms, 6 bands, 205 irreducible k-points): 2 s on 4 vCPUs (AMD EPYC).", "Together these used 15 vCPU-minutes."]}}